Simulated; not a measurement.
{"material": "amorphous Al₂Zr₂O₇ on monolayer WS₂", "family": "amorphous insulators on monolayer channels", "design": {"channel": "WS2", "host": "Al", "guest": "Zr", "share": 0.5, "nitrogen": 0}, "what": "one cell of amorphous Al₂Zr₂O₇", "formula": "Al20Zr20O70", "method": "Quenched from the melt with the learned potential PET-MAD, which also gave the vibrations, and relaxed with its cell in r²SCAN (our DFT code). The gap with vibrations is from one snapshot, so its difference from the gap at rest is noisy. A gap is at Γ. It passes over one filled level for every 20 anions, and up to as many empty ones that are spread over fewer than ten atoms. The optical permittivity is from r²SCAN in VASP.", "check_against_measurements": {"summary": "This method failed its check, against 20 barriers for holes by photoemission on MoS₂ and WS₂ of one or more layers. A change of insulator was 1.31 eV off (root mean square), where 0.5 was allowed and predicting no change gives 1.28. The values were 1.0 eV off, and the worst, one each of TiO₂ and ZnO, 2.5 eV. Three changes of channel on silica were 0.95 eV off, against 0.57. Six conduction edges by internal photoemission were from 0.4 eV too low to 1.4 eV too high. These figures are from before hydrogen was tethered to the anions in the melt. The channel's gap, which the barrier for electrons subtracts, is unchecked, as are the density, the permittivity and the bonds.", "properties": {}}, "caveats": ["By our own rule, a cell is partly crystallised if its cations' strongest Bragg peak is over half a perfect crystal's. Glassy ones have 0.15 to 0.4 of it, and some lie between.", "The hybrid's gaps of these glasses can miss those of real films by about 2 eV either way. Silica's is 9.9 eV against a measured 8.9 (Afanas'ev and Stesmans, 2000)."], "quench_ps": 13.8, "partly_crystallised": false, "density_g_cm3": 4.313, "optical_permittivity_zz": 3.694, "gap_ev": {"r2scan": 4.463, "hse06": 5.599, "dielectric_dependent_pbe0": 6.572, "dielectric_dependent_pbe0_with_vibrations": 6.319}, "cations": {"Al": {"anions_around": 4.3, "median_bond_angstrom": 1.79}, "Zr": {"anions_around": 6.75, "median_bond_angstrom": 2.147}}, "largest_force_left_ev_angstrom": 0.034, "structure_from_learned_potential": {"lattice_angstrom": [[11.046, 0.0, 0.0], [0.0, 11.046, 0.0], [0.0, 0.0, 11.046]], "sites_fractional": [["O", 0.3687, 0.4858, 0.0741], ["O", 0.9598, 0.1456, 0.8179], ["O", 0.6667, 0.7047, 0.0229], ["O", 0.0499, 0.5676, 0.9164], ["O", 0.7779, 0.3265, 0.2472], ["Al", 0.2694, 0.2684, 0.6441], ["O", 0.0071, 0.575, 0.5008], ["O", 0.5043, 0.1944, 0.1635], ["O", 0.8747, 0.965, 0.9607], ["Zr", 0.6368, 0.2062, 0.2913], ["O", 0.7341, 0.0493, 0.3523], ["Al", 0.5312, 0.782, 0.0544], ["O", 0.8137, 0.4165, 0.4735], ["O", 0.1922, 0.0793, 0.3599], ["Al", 0.4166, 0.4003, 0.3926], ["O", 0.3591, 0.9378, 0.4912], ["Al", 0.8182, 0.1052, 0.0076], ["Zr", 0.9156, 0.4998, 0.8047], ["Al", 0.302, 0.5668, 0.6788], ["Zr", 0.8038, 0.0054, 0.5212], ["Al", 0.3451, 0.6104, 0.1719], ["O", 0.3713, 0.2827, 0.5096], ["O", 0.6332, 0.8109, 0.7594], ["Al", 0.6999, 0.9552, 0.2106], ["O", 0.1928, 0.3799, 0.9901], ["O", 0.1655, 0.9765, 0.7193], ["O", 0.3797, 0.8808, 0.7184], ["O", 0.0779, 0.9031, 0.1419], ["O", 0.1484, 0.2273, 0.1548], ["O", 0.5684, 0.9329, 0.0852], ["O", 0.7058, 0.1813, 0.925], ["Al", 0.6803, 0.4597, 0.2277], ["O", 0.2827, 0.8741, 0.937], ["O", 0.9264, 0.6855, 0.0862], ["O", 0.2931, 0.9418, 0.2058], ["O", 0.9066, 0.9057, 0.66], ["Zr", 0.9551, 0.2895, 0.2154], ["Zr", 0.6692, 0.3923, 0.5658], ["Zr", 0.4628, 0.1131, 0.5184], ["O", 0.7141, 0.0963, 0.1331], ["Zr", 0.1638, 0.6109, 0.3903], ["O", 0.5633, 0.3903, 0.3084], ["O", 0.4384, 0.6494, 0.6953], ["O", 0.8166, 0.856, 0.1672], ["O", 0.2307, 0.2273, 0.8231], ["Zr", 0.3595, 0.3897, 0.9071], ["O", 0.9912, 0.9919, 0.4465], ["Al", 0.6796, 0.7363, 0.3813], ["Zr", 0.6563, 0.3697, 0.9136], ["O", 0.7324, 0.3348, 0.7312], ["O", 0.7954, 0.7985, 0.4705], ["O", 0.3326, 0.3037, 0.2828], ["O", 0.3518, 0.1236, 0.6653], ["Zr", 0.0816, 0.2364, 0.9527], ["Al", 0.0812, 0.6952, 0.8291], ["O", 0.0368, 0.819, 0.913], ["Zr", 0.5479, 0.1029, 0.0091], ["Zr", 0.9975, 0.9695, 0.8049], ["Al", 0.3487, 0.7714, 0.8337], ["O", 0.1048, 0.432, 0.3399], ["O", 0.963, 0.3778, 0.6744], ["O", 0.3032, 0.4158, 0.7264], ["Zr", 0.4279, 0.8601, 0.3335], ["Zr", 0.9658, 0.7553, 0.5423], ["O", 0.1308, 0.0507, 0.949], ["Zr", 0.3016, 0.0518, 0.8364], ["O", 0.4634, 0.7202, 0.9248], ["O", 0.2314, 0.6718, 0.7848], ["O", 0.6083, 0.2294, 0.4784], ["Zr", 0.3261, 0.1341, 0.2195], ["Al", 0.8747, 0.2492, 0.7309], ["O", 0.0073, 0.4367, 0.131], ["O", 0.4408, 0.7327, 0.1759], ["Al", 0.042, 0.5796, 0.0748], ["O", 0.0278, 0.7489, 0.3555], ["O", 0.3403, 0.0875, 0.0332], ["O", 0.975, 0.6637, 0.7158], ["Al", 0.2578, 0.8995, 0.6092], ["Al", 0.7762, 0.7016, 0.1354], ["Zr", 0.1304, 0.8966, 0.3241], ["Al", 0.5284, 0.6183, 0.5689], ["Al", 0.2134, 0.9518, 0.0565], ["Al", 0.0767, 0.1329, 0.4551], ["O", 0.4673, 0.0625, 0.3381], ["O", 0.9382, 0.1799, 0.0744], ["O", 0.9735, 0.2336, 0.3854], ["O", 0.1784, 0.6067, 0.157], ["Al", 0.9475, 0.8525, 0.057], ["O", 0.1287, 0.2429, 0.5626], ["O", 0.1439, 0.8076, 0.5489], ["Zr", 0.9949, 0.3918, 0.4951], ["O", 0.8447, 0.1542, 0.6033], ["O", 0.9286, 0.3467, 0.8971], ["O", 0.6641, 0.573, 0.6428], ["O", 0.5027, 0.4732, 0.5133], ["Al", 0.5427, 0.9319, 0.726], ["O", 0.332, 0.5253, 0.3098], ["O", 0.4955, 0.0259, 0.8479], ["O", 0.602, 0.0087, 0.5981], ["O", 0.7216, 0.6176, 0.2665], ["Zr", 0.6126, 0.6479, 0.8258], ["O", 0.4874, 0.2678, 0.9268], ["O", 0.7561, 0.5379, 0.8696], ["Zr", 0.2158, 0.4034, 0.1807], ["O", 0.2668, 0.7643, 0.3441], ["O", 0.5196, 0.4819, 0.8562], ["O", 0.5349, 0.7197, 0.4502], ["O", 0.6694, 0.4388, 0.0732], ["O", 0.6137, 0.8519, 0.2951], ["O", 0.2503, 0.5622, 0.535]]}, "structure_after_r2scan": {"lattice_angstrom": [[10.783, -0.023, -0.101], [-0.023, 11.181, -0.32], [-0.101, -0.32, 11.136]], "sites_fractional": [["O", 0.3755, 0.4846, 0.085], ["O", 0.9674, 0.1461, 0.8162], ["O", 0.6604, 0.7044, 0.0264], ["O", 0.0409, 0.5672, 0.9069], ["O", 0.7814, 0.3288, 0.2516], ["Al", 0.2831, 0.2739, 0.6283], ["O", 0.9925, 0.581, 0.4806], ["O", 0.5088, 0.1948, 0.1756], ["O", 0.8721, 0.9668, 0.9589], ["Zr", 0.6471, 0.2062, 0.2998], ["O", 0.7366, 0.0469, 0.3529], ["Al", 0.5233, 0.7841, 0.0548], ["O", 0.8202, 0.415, 0.4877], ["O", 0.1866, 0.0856, 0.3441], ["Al", 0.4181, 0.405, 0.3948], ["O", 0.3502, 0.9463, 0.4899], ["Al", 0.8196, 0.1057, 0.0141], ["Zr", 0.9024, 0.4987, 0.7931], ["Al", 0.2935, 0.5527, 0.6732], ["Zr", 0.8049, 0.0035, 0.5218], ["Al", 0.3443, 0.613, 0.1797], ["O", 0.3835, 0.2787, 0.5022], ["O", 0.6298, 0.8023, 0.7655], ["Al", 0.6967, 0.9533, 0.2105], ["O", 0.1847, 0.3975, 0.9896], ["O", 0.1671, 0.9767, 0.7113], ["O", 0.3833, 0.8757, 0.7103], ["O", 0.0761, 0.9044, 0.1298], ["O", 0.1571, 0.2348, 0.1446], ["O", 0.5626, 0.9342, 0.0912], ["O", 0.7071, 0.1804, 0.9323], ["Al", 0.6822, 0.4591, 0.2336], ["O", 0.2827, 0.877, 0.922], ["O", 0.927, 0.6847, 0.0807], ["O", 0.2938, 0.9423, 0.1996], ["O", 0.9102, 0.9058, 0.6564], ["Zr", 0.9625, 0.3014, 0.2207], ["Zr", 0.6686, 0.3939, 0.5674], ["Zr", 0.4697, 0.1102, 0.5229], ["O", 0.7181, 0.0933, 0.1377], ["Zr", 0.1614, 0.621, 0.3943], ["O", 0.5725, 0.3927, 0.3245], ["O", 0.4291, 0.6458, 0.6939], ["O", 0.8157, 0.8556, 0.1624], ["O", 0.2436, 0.227, 0.8531], ["Zr", 0.3587, 0.3873, 0.9113], ["O", 0.9991, 0.9939, 0.4434], ["Al", 0.6749, 0.7374, 0.38], ["Zr", 0.6626, 0.3671, 0.9189], ["O", 0.7364, 0.3396, 0.7291], ["O", 0.7947, 0.8028, 0.4683], ["O", 0.3329, 0.312, 0.2838], ["O", 0.3596, 0.1374, 0.6704], ["Zr", 0.0795, 0.2433, 0.9547], ["Al", 0.0734, 0.6894, 0.8225], ["O", 0.0289, 0.8165, 0.9041], ["Zr", 0.5479, 0.1049, 0.0154], ["Zr", 0.9994, 0.9706, 0.8076], ["Al", 0.3483, 0.7663, 0.8197], ["O", 0.0976, 0.4325, 0.3276], ["O", 0.975, 0.3741, 0.6733], ["O", 0.3035, 0.4074, 0.7269], ["Zr", 0.4226, 0.8712, 0.3253], ["Zr", 0.9611, 0.7516, 0.5433], ["O", 0.1309, 0.0504, 0.9457], ["Zr", 0.3034, 0.0537, 0.8337], ["O", 0.4545, 0.7174, 0.9241], ["O", 0.2251, 0.6627, 0.7801], ["O", 0.6189, 0.224, 0.4848], ["Zr", 0.3244, 0.1399, 0.2207], ["Al", 0.8833, 0.2516, 0.7334], ["O", 0.9972, 0.4365, 0.1206], ["O", 0.4362, 0.7366, 0.1749], ["Al", 0.0399, 0.5728, 0.0652], ["O", 0.0271, 0.7567, 0.3568], ["O", 0.3439, 0.0825, 0.0379], ["O", 0.9628, 0.6556, 0.7079], ["Al", 0.2574, 0.8909, 0.6035], ["Al", 0.7763, 0.6985, 0.1362], ["Zr", 0.1221, 0.9009, 0.3091], ["Al", 0.534, 0.6246, 0.5757], ["Al", 0.2161, 0.9528, 0.0473], ["Al", 0.0768, 0.1366, 0.4497], ["O", 0.4669, 0.0625, 0.3409], ["O", 0.9411, 0.1881, 0.0759], ["O", 0.9758, 0.2414, 0.3883], ["O", 0.1752, 0.6057, 0.1588], ["Al", 0.9408, 0.8491, 0.0467], ["O", 0.1378, 0.2439, 0.558], ["O", 0.1543, 0.7751, 0.5567], ["Zr", 0.0132, 0.3997, 0.4999], ["O", 0.8504, 0.1498, 0.6076], ["O", 0.9173, 0.3468, 0.887], ["O", 0.6684, 0.573, 0.6535], ["O", 0.4945, 0.4797, 0.5222], ["Al", 0.5481, 0.9262, 0.7272], ["O", 0.3322, 0.5352, 0.3178], ["O", 0.4993, 0.0251, 0.849], ["O", 0.6066, 0.0016, 0.6023], ["O", 0.7221, 0.6195, 0.2656], ["Zr", 0.6095, 0.6427, 0.8347], ["O", 0.4902, 0.27, 0.9426], ["O", 0.7538, 0.5377, 0.8832], ["Zr", 0.2188, 0.4094, 0.1787], ["O", 0.2626, 0.771, 0.3409], ["O", 0.5196, 0.4751, 0.8568], ["O", 0.538, 0.7181, 0.4577], ["O", 0.6719, 0.4379, 0.0802], ["O", 0.6123, 0.8513, 0.2969], ["O", 0.2144, 0.5212, 0.538]]}, "run_times": ["r²SCAN and HSE06 on the channel in our DFT code, 2 runs (3 to 12 atoms): 22 to 28 s each on 16 vCPUs (AMD EPYC, Intel Xeon).", "melt, quench and vibrations of the glass with PET-MAD, 6 runs (110 atoms): 1,083 to 4,447 s each on 4 vCPUs (AMD EPYC, Intel Xeon).", "r²SCAN relaxation of the glass in our DFT code, 6 runs (110 atoms): 102 to 348 s each on 16 vCPUs (AMD EPYC, Intel Xeon).", "levels of the glass in our DFT code, once with HSE06 and twice with dielectric-dependent PBE0, 6 runs (110 atoms): 188 to 1,112 s each on 16 vCPUs (AMD EPYC, Intel Xeon).", "melt and quench of the film with PET-MAD, 16 runs (133 atoms): 1,001 to 3,455 s each on 4 vCPUs (AMD EPYC, Intel Xeon).", "relaxation of the sheet on the film with PET-MAD and D3, 16 runs (169 atoms): 273 to 948 s each on 4 vCPUs (AMD EPYC, Intel Xeon).", "r²SCAN+rVV10 relaxation of the stack in our DFT code, 16 runs (169 atoms): 58 to 124 s each on 16 vCPUs (AMD EPYC)."]}